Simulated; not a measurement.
{"reaction": "TiH(OMe)3 → Ti(OMe)2 + MeOH", "what": "Reductive elimination of H–OMe from hydridotrimethoxotitanium, in the gas", "ligands": {"OMe": "methoxo"}, "about": "Each species is calculated as one uncharged molecule in vacuum, in its lowest form found, whatever its form in a real solid, liquid or vapour. Molecules are chosen to fill series, and some have never been made.", "series": ["Reductive elimination of H–X from TiHX3, in the gas"], "method": {"program": "The DFT code, in Gaussian basis sets, with all electrons and scalar relativity (X2C).", "structures": "Shapes, conformers and spins were searched with the learned potential OrbMol-v2. The lowest few of each spin were then relaxed in PBE0-D3(BJ), which also gave the harmonic vibrations. That used x2c-TZVPPall on C and H, and the energies' basis on other atoms.", "energies": "Single points on those structures, each with a search for lower electronic states, in x2c-TZVPPall (quadruple zeta from K on) with added diffuse functions, and with no counterpoise correction. Open shells are unrestricted, and so is a singlet where that lowers it. Each species has the spin that is lowest in ωB97M-V, which is the main method. ωB97M(2) is a double hybrid. Its second-order term can fail badly for a partly filled d shell, above all in the first row.", "CCSD(T)": "On restricted Hartree–Fock orbitals, in x2c-TZVPPall, plus MP2's change on going to x2c-QZVPPall with added diffuse functions. Hf to Hg instead have cc-pwCVTZ-PP and cc-pwCVQZ-PP, with core potentials. The valence is correlated, with any shells just under it, and the rest is frozen. It isn't extrapolated to a complete basis.", "thermal_terms": "An ideal gas at 1 bar, of rigid rotors with PBE0-D3(BJ)'s unscaled harmonic vibrations. The entropy of modes under about 100 cm⁻¹ is damped by Grimme's formula. Only one conformer counts, so entropies and free energies of floppy molecules are rough. All the methods share these terms, and the spin–orbit shift.", "charges_and_bond_orders": "Intrinsic charges and spin populations come from the DFT code's own form of intrinsic atomic orbitals, and bond orders are Wiberg–Mayer indices in similar orbitals.", "spin_orbit_coupling": "Only degenerate radicals' first-order lowering is counted, from their PBE0 orbitals, or for a free atom from the DFT code's built-in PBE atom."}, "check_against_measurements": "This reaction counts as unchecked, as the check had too few cases like it. On 16 measured enthalpies of reductive elimination (of H2, CH4, SiH4 or a halogen, mostly from groups 13 and 14), ωB97M-V is off by a mean of 11 kJ/mol (3.7%), and passes the marks that were set beforehand.", "check_of_the_search": "Of 139 random reactions that were searched again, with 2.5 times the effort and other random starts, 0 of 263 species and 2 of 32 saddles came out over 4 kJ/mol lower. The largest fall in a barrier was 41 kJ/mol (13%). The reaction enthalpies moved by a mean of 0.1 kJ/mol (0.04%). That leaves out 1 whose repeat hadn't ended.", "doubts": ["Some of these results are doubtful; see the notes after them."], "products_less_reactants": {"enthalpy_at_298_K_kJ_per_mol": {"ωB97M-V": 254.7, "PBE0-D3(BJ)": 253.8, "r²SCAN-D4": 290.1, "ωB97M(2)": 267.2, "CCSD(T)": 282.3}, "agreement": "The 5 values agree on its sign. They span 36 kJ/mol, or 14% of ωB97M-V's.", "its_parts_kJ_per_mol": {"ωB97M-V electronic energy": 248.2, "spin–orbit shift": -1.3, "PBE0-D3(BJ) zero-point energy": 6.7, "heating to 298 K": 1.2}, "PBE0-D3(BJ)_entropy_at_298_K_J_per_mol_K": 164, "ωB97M-V_Gibbs_energy_at_1_bar_kJ_per_mol": {"298 K": 206, "500 K": 169, "700 K": 133}, "D3(BJ)_dispersion's_part_of_PBE0's_value_kJ_per_mol": 9.1}, "barrier": {"path": "One step, in the reactant's spin, in which a hydrogen moves from the centre to the ligand, which leaves. No other mechanism was searched, and one may be faster. No saddle in the product's spin was searched, nor the crossing to it, so the real rate may be higher or lower by powers of ten.", "search": "It's the lowest found in 32 tries with the learned potential OrbMol-v2, refined in PBE0-D3(BJ). Only the potential's own saddle, which lies close by, was followed downhill to both sides.", "check_against_measurements": "This reaction counts as unchecked, as the check had too few cases like it. A check on 9 measured activation energies (of β-hydride elimination from alkyls of B, Al and Ga, and of the decay of SiH4, Si2H6 and GeH4) missed its marks, as only 5 gave a saddle in PBE0. With ωB97M-V added for such saddles, 9 of the same cases give one, and ωB97M-V is off by a mean of 10 kJ/mol (6.3%), and most on Si2H6, whose saddle lies under its products. Its changes between like molecules are 83% off, and too few are clear for a verdict.", "notes": ["The saddle is a singlet, and leads to products of that spin or to their complex. Reaching the triplet product needs a change of spin, and a saddle in that spin may lie lower.", "In enthalpy the saddle lies below the separate products, so parting those takes more than this barrier."], "from_the_separate_reactants_to_the_saddle_without_tunnelling": {"enthalpy_at_298_K_kJ_per_mol": {"ωB97M-V": 230.3, "PBE0-D3(BJ)": 233.8, "r²SCAN-D4": 245.2, "ωB97M(2)": 238.7, "CCSD(T)": 231.6}, "agreement": "The 5 values agree on its sign. They span 15 kJ/mol, or 6% of ωB97M-V's.", "its_parts_kJ_per_mol": {"ωB97M-V electronic energy": 235.1, "spin–orbit shift": 0.0, "PBE0-D3(BJ) zero-point energy": -4.7, "heating to 298 K": -0.1}, "PBE0-D3(BJ)_entropy_at_298_K_J_per_mol_K": 17, "ωB97M-V_Gibbs_energy_at_1_bar_kJ_per_mol": {"298 K": 225, "500 K": 221, "700 K": 218}, "D3(BJ)_dispersion's_part_of_PBE0's_value_kJ_per_mol": 0.4}, "saddle_in_PBE0-D3(BJ)": {"imaginary_wavenumber_cm⁻¹": 1183, "breaking": [{"bond": "Ti–H", "length_Å": 1.872, "order": 0.46}, {"bond": "Ti–O", "length_Å": 1.953, "order": 0.61}], "forming": [{"bond": "O–H", "length_Å": 1.185, "order": 0.46}], "moving_hydrogen's_intrinsic_charge_e": 0.15, "centre's_intrinsic_charge_e": 0.96, "atoms_Å": "Ti 0.000 0.000 0.000; H -1.721 -0.317 -0.664; C 0.243 -0.179 3.150; O 0.094 -0.070 1.777; H -0.197 0.688 3.655; H 1.301 -0.235 3.424; H -0.256 -1.081 3.519; C -1.933 1.176 -2.163; O -1.551 0.843 -0.836; H -1.959 2.262 -2.234; H -1.226 0.780 -2.893; H -2.930 0.778 -2.367; C 2.334 -1.173 -1.763; O 1.248 -0.598 -1.124; H 2.823 -0.445 -2.420; H 3.073 -1.530 -1.038; H 2.013 -2.025 -2.372"}}, "rates": {"method": "Transition-state theory for this one path, with no tunnelling or recrossing. It's capped where the step or its reverse would outrun the collisions of hard spheres 5 Å across. No saddle in the product's spin was searched, nor the crossing to it, so the real rate may be higher or lower by powers of ten. It's the forward rate alone, in the high-pressure limit, so a small molecule at a reactor's pressure can be far slower, and a surface far faster. The rates aren't checked against measurements, and an error of 10 kJ/mol changes one 8-fold at 300 °C. The methods share their entropies, whose error can be tenfold too, and isn't in the spread.", "200 °C": {"log10_of_the_rate_per_s": {"ωB97M-V": -11.5, "PBE0-D3(BJ)": -11.9, "r²SCAN-D4": -13.3, "ωB97M(2)": -12.4, "CCSD(T)": -12.4}, "spread_across_methods_in_powers_of_ten": 1.8, "in_ωB97M-V": {"set_by": "the saddle", "ΔH_kJ_per_mol": 229, "log10_of_the_prefactor_of_exp(−ΔH/RT)_per_s": 13.8}}, "300 °C": {"log10_of_the_rate_per_s": {"ωB97M-V": -7.0, "PBE0-D3(BJ)": -7.3, "r²SCAN-D4": -8.3, "ωB97M(2)": -7.8, "CCSD(T)": -7.1}, "spread_across_methods_in_powers_of_ten": 1.4, "in_ωB97M-V": {"set_by": "the saddle", "ΔH_kJ_per_mol": 229, "log10_of_the_prefactor_of_exp(−ΔH/RT)_per_s": 13.9}}, "400 °C": {"log10_of_the_rate_per_s": {"ωB97M-V": -3.8, "PBE0-D3(BJ)": -4.1, "r²SCAN-D4": -5.0, "ωB97M(2)": -4.5, "CCSD(T)": -3.9}, "spread_across_methods_in_powers_of_ten": 1.2, "in_ωB97M-V": {"set_by": "the saddle", "ΔH_kJ_per_mol": 228, "log10_of_the_prefactor_of_exp(−ΔH/RT)_per_s": 13.9}}}, "species": [{"species": "TiH(OMe)3", "name": "hydridotrimethoxotitanium", "formula": "C3H10O3Ti", "spin": "singlet", "starts_relaxed": {"by the learned potential": 32, "by DFT, until clearly higher": 1}, "in_PBE0-D3(BJ)": {"bonds_to_the_centre": [{"ligand": "H", "count": 1, "distances_Å": {"Ti–H": 1.7}, "bond_order": 0.84, "relaxed_force_constant_N_per_m": 171, "ligand's_intrinsic_charge_e": -0.31}, {"ligand": "OMe", "count": 3, "distances_Å": {"Ti–O": 1.771}, "bond_order": 1.03, "relaxed_force_constant_N_per_m": 388, "ligand's_intrinsic_charge_e": -0.34}], "angles_degrees": {"H–Ti–O": [105], "O–Ti–O": [114]}, "centre's_charge_e": {"intrinsic": 1.35, "Bader": 2.19}, "dipole_moment_D": 2.7, "highest_filled_level_eV": -7.74, "orbital_gap_eV": 7.01, "zero_point_energy_kJ_per_mol": 345.5, "entropy_at_298_K_J_per_mol_K": 454, "strongest_harmonic_infrared_bands_[cm⁻¹,km/mol]": [[696, 357], [1208, 1349], [1744, 318], [3015, 270], [3088, 175]], "atoms_Å": "Ti 0.000 0.000 0.000; H -0.875 -1.439 -0.230; C 0.208 0.537 3.047; O -0.182 0.360 1.725; H 0.088 1.584 3.340; H 1.255 0.252 3.191; H -0.414 -0.078 3.703; C -1.522 2.304 -1.411; O -0.788 1.175 -1.065; H -0.889 3.020 -1.943; H -2.351 2.022 -2.066; H -1.933 2.793 -0.522; C 2.817 -0.372 -1.242; O 1.656 -0.406 -0.479; H 2.678 0.231 -2.144; H 3.640 0.053 -0.660; H 3.095 -1.387 -1.541"}}, {"species": "Ti(OMe)2", "name": "dimethoxotitanium", "formula": "C2H6O2Ti", "spin": "triplet", "⟨S²⟩_in_ωB97M-V": 2.004, "spins_tried": ["singlet", "triplet"], "electronic_energies_of_other_low_spins_over_this_one_kJ_per_mol": {"broken-symmetry singlet (a mixture of spins, with ⟨S²⟩ = 1.00 in ωB97M-V)": {"ωB97M-V": 28.0, "PBE0-D3(BJ)": 42.3, "r²SCAN-D4": 41.2, "ωB97M(2)": 34.3}}, "starts_relaxed": {"by the learned potential": 66, "by DFT, until clearly higher": 2}, "in_PBE0-D3(BJ)": {"bonds_to_the_centre": [{"ligand": "OMe", "count": 2, "distances_Å": {"Ti–O": 1.809}, "bond_order": 0.9, "relaxed_force_constant_N_per_m": 390, "ligand's_intrinsic_charge_e": -0.46}], "angles_degrees": {"O–Ti–O": [175]}, "centre's_charge_e": {"intrinsic": 0.92, "Bader": 1.4}, "centre's_intrinsic_spin_population": 2.08, "dipole_moment_D": 0.1, "highest_filled_level_eV": -4.79, "orbital_gap_eV": 3.31, "zero_point_energy_kJ_per_mol": 217.1, "entropy_at_298_K_J_per_mol_K": 379, "strongest_harmonic_infrared_bands_[cm⁻¹,km/mol]": [[619, 183], [1220, 946], [1489, 17], [3001, 236], [3067, 150]], "atoms_Å": "Ti 0.000 0.000 0.000; C 0.207 -2.995 -1.087; O 0.127 -1.686 -0.642; H -0.526 -3.183 -1.879; H 1.203 -3.209 -1.489; H 0.012 -3.699 -0.270; C -0.344 2.848 1.402; O -0.184 1.627 0.770; H -0.357 2.726 2.490; H -1.285 3.321 1.101; H 0.475 3.529 1.146"}}, {"species": "MeOH", "name": "methanol", "formula": "CH4O", "smiles": "CO", "spin": "singlet"}], "notes_on_the_results": {"doubts": ["ωB97M-V's reaction energy is 28 kJ/mol below CCSD(T)'s 276 (both electronic), so the main value is unsure.", "The DFT code warned of the saddle in ωB97M-V (changed spin), so that method's value is less sure.", "The DFT code warned of the saddle in ωB97M(2) (changed spin), so that method's value is less sure.", "The DFT code warned of the saddle in r²SCAN-D4 (changed spin), so that method's value is less sure."]}, "run_times": ["search over shapes, conformers and spins, with the learned potential OrbMol-v2, 3 runs (6 to 17 atoms): 13 to 100 s each on 4 vCPUs (AMD EPYC).", "PBE0-D3(BJ) relaxations and vibrations, in the DFT code (17 atoms): 99 s on 8 vCPUs (AMD EPYC).", "single points in four functionals, with PBE0's charges and bond orders, in the DFT code, 2 runs (17 atoms): 61 to 258 s each on 8 vCPUs (AMD EPYC).", "PBE0-D3(BJ) relaxations and vibrations, in the DFT code, 2 runs (6 to 11 atoms): 16 to 535 s each on 4 vCPUs (AMD EPYC).", "single points in four functionals, with PBE0's charges and bond orders, in the DFT code, 3 runs (6 to 11 atoms): 20 to 442 s each on 4 vCPUs (AMD EPYC).", "CCSD(T) in a triple-zeta basis, and MP2 in a quadruple-zeta one, in the DFT code, 3 runs (11 to 17 atoms): 211 to 300 s each on 16 vCPUs (AMD EPYC).", "CCSD(T) in a triple-zeta basis, and MP2 in a quadruple-zeta one, in the DFT code (6 atoms): 5 s on 4 vCPUs (AMD EPYC).", "search for the saddle point, with the learned potential OrbMol-v2 (17 atoms): 264 s on 4 vCPUs (AMD EPYC).", "PBE0-D3(BJ) saddle search and vibrations, in the DFT code (17 atoms): 222 s on 8 vCPUs (AMD EPYC)."]}